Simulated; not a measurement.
{"formula": "Pd2Ge", "space_group": "P-62m", "property": "vacancy", "of": {"defect": "Ge vacancy", "charge": 0}, "method": {"name": "r²SCAN supercell, relaxed in a fixed cell", "program": "dft", "known_error": "In 25 pure metals the vacancy's energy was 0.3 eV from the measured one on average and up to 1.1 eV off; no alloy or metallic compound was checked, and of magnetic compounds only two oxides, whose O vacancies were 0.3 and 0.9 eV too high."}, "notes": ["An element's sites are numbered in the order in which the structure lists them."], "caution": "The crystal's structure or ground state is in some doubt; see the notes after the results.", "structure": {"cell": {"a": 6.671, "c": 3.514}, "sites": [["Pd", "3f", 0.3931, 0, 0], ["Pd", "3g", 0.733, 0, 0.5], ["Ge", "1a", 0, 0, 0], ["Ge", "2d", "1/3", "2/3", 0.5]], "relaxed_in": "r²SCAN", "starting_structure": "a calculated one from the Materials Project"}, "values": {"formation_energy_with_its_atom_put_in_its_element_eV": null, "element_as": null, "change_of_net_moment_muB": null}, "ground_state": {"method": "r²SCAN", "program": "dft", "energy_above_hull_meV_per_atom": 0, "magnetic_order": "none"}, "notes_on_the_results": {"notes": ["Its energy isn't settled. Of the 18 atoms over 5.2 Å away, it moves 2 by more than the 0.5 Å that is allowed. The largest such move is Ge's 1.17 Å, so the supercell may be too small for it, or the crystal unstable. In a supercell of 54 atoms that repeats every 9.7 Å, the calculation gave 2.16 eV for the vacancy on Ge2, against Ge (space group Fd-3m). A lone vacancy's energy in this crystal may be very different, so nothing here counts as a value. A learned potential (PET-OMat) gave DFT its first guess.", "The remaining notes are on the crystal's structure and ground state.", "Learned potentials relaxed some other structures of this formula and put them higher, and DFT didn't calculate them, so one may still be lower."]}, "run_times": {"this_property": ["The learned potential PET-OMat, relaxations of a supercell with a vacancy (53 atoms, 2 defect positions): 53 s on 16 vCPUs (AMD EPYC).", "r²SCAN relaxation in a fixed cell, 4 runs (3×3×3 k-mesh): from 37 s (53 atoms, 4 steps) to 2.9 min (54 atoms, 9 steps) on 16 vCPUs (AMD EPYC), summing to 7.6 min.", "r²SCAN single point, 11 runs: from 31 s (53 atoms, 3×3×3 k-mesh) to 5.9 min (53 atoms, 175 k-points) on 16 vCPUs (AMD EPYC), summing to 16 min.", "r²SCAN single point (9 atoms, 162 k-points): 12 s on 4 vCPUs (AMD EPYC).", "Together these used 6.5 vCPU-hours.", "Its runs, timed or not, include those on the perfect crystal, but not any shared ones behind its element's energy."]}}